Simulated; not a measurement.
{"formula": "La3As2Se", "space_group": "P-3m1", "property": "relaxed structure and formation energy", "method": {"name": "r²SCAN+rVV10", "program": "dft"}, "notes": ["A learned potential took the relaxation's first steps, and DFT finished it. No distortion of lower symmetry was looked for, except any that an order of spins or orbitals brings, so the crystal may be unstable against one.", "The hull is built from a list of measured and predicted phases of these elements, in the same method. Most of those were relaxed by a learned potential and then loosely by DFT, which in a few left the potential's cell as it was.", "The states at the Fermi level are averaged over about 0.1 eV.", "A label such as La1 counts that element's sites, in the structure's order.", "The formation energy is relative to double hcp La, grey As and trigonal Se."], "values": {"formation_energy_eV_per_atom": -2.029, "energy_above_hull_meV_per_atom": 8, "cohesive_energy_eV_per_atom": 5.61, "band_gap_eV": 0.0, "states_at_fermi_level_per_eV_per_atom": 0.3, "unenhanced_sommerfeld_coefficient_mJ_per_K2_per_mol_of_atoms": 0.7, "density_g_per_cm3": 6.16, "volume_Å3_per_atom": 29.02, "magnetic_order": "none", "dimensions_of_bonding": 3, "is_polar": false, "nearest_neighbours_Å": {"La–As": 3.01, "La–Se": 3.12}, "neighbours": {"La1": "6 As at 3.09 Å [LaAs₆ octahedron]", "La2": "3 As at 3.01 Å and 3 Se at 3.12 Å [LaAs₃Se₃ octahedron]", "As": "6 La (3 at 3.01 and 3 at 3.09 Å)", "Se": "6 La at 3.12 Å"}, "lowest_mixture_of_other_formulas": [{"formula": "La4As3Se", "space_group": "I4/mmm", "share_of_atoms": 0.667, "formation_energy_eV_per_atom": -1.993, "structure_is_from": "Alexandria"}, {"formula": "La2AsSe", "space_group": "R-3m", "share_of_atoms": 0.333, "formation_energy_eV_per_atom": -2.109, "structure_is_by_analogy": true}], "energy_above_that_mixture_meV_per_atom": 3}, "structure": {"cell": {"a": 4.344, "c": 10.655}, "sites": [["La", "1a", 0, 0, 0], ["La", "2d", "1/3", "2/3", 0.3259], ["As", "2d", "1/3", "2/3", 0.8311], ["Se", "1b", 0, 0, 0.5]], "relaxed_in": "r²SCAN+rVV10", "before_relaxation": {"source": "a calculated one from the Open Quantum Materials Database", "space_group": "P-3m1", "cell": {"a": 4.354, "c": 10.685}, "sites": [["La", "1a", 0, 0, 0], ["La", "2d", "1/3", "2/3", 0.3244], ["As", "2d", "1/3", "2/3", 0.8322], ["Se", "1b", 0, 0, 0.5]]}}, "notes_on_the_results": {"notes": ["Through its 6 As, La1 shares edges with 12 La, and corners with 6 La (La–As–La 178°). Through its 3 As and 3 Se, La2 shares edges with 12 La, and corners with 6 La (La–As/Se–La 178 to 180°).", "The crystal lies 8 meV per atom above another structure of this formula, one from Alexandria in space group Immm. That structure has a formation energy of −2.037 eV per atom and 29.0 Å³ per atom, and is listed with 6 atoms in its primitive cell. On its own mesh of k-points, that structure's gap is zero in r²SCAN+rVV10.", "No lower state came from starting with parallel spins."], "on_the_method": {"known_error": "On compounds with a large volume per atom in our tests, it missed measured formation enthalpies by 0.06 eV per atom and volumes by 1.7% on average. Its competing phases and elements may have used any of our builds. Put on one zero, their energies agreed within 0.13 meV per atom in nine of ten, but about one magnetic run in fifty ended in another state."}}, "run_times": {"relaxation_and_ground_state": ["The learned potential PET-MAD, first guess at the structure, which DFT may not use (6 atoms): 13 s on 4 vCPUs (AMD EPYC).", "r²SCAN+rVV10 single point, 5 runs (6 atoms): from 6 s (243 k-points, light settings) to 16 s (576 k-points) on 4 vCPUs (AMD EPYC), summing to 54 s.", "r²SCAN+rVV10 relaxation (6 atoms, 243 k-points, 4 steps): 8 s on 16 vCPUs (AMD EPYC).", "r²SCAN+rVV10 single point with band energies (6 atoms, 243 k-points, bands at 139 k-points): 7 s on 16 vCPUs (AMD EPYC).", "Together these used 8.5 vCPU-minutes."]}}